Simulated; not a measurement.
{"material": "Ni(111) on MoN(10−11) (δ-MoN structure)", "family": "metal films on conducting carbides and nitrides", "design": {"metal": "Ni(111)", "substrate": "MoN(10-11)"}, "interface": "Ni(111) on MoN(10−11) (δ-MoN structure)", "metal_structure": "fcc", "model": "A clean film on a clean face, at 0 K. It is strained to a common cell with at least six of its atoms to a layer, and never to a smaller one or a multiple of that, even where the two lattices match, so it usually meets the face at many different sites. The work of adhesion is the work to part them, or twice the metal's surface energy if that is less. The contact angle follows from it by the Young–Dupré equation.", "method": "r²SCAN+rVV10 with PAW at 450 eV, in the DFT code. The learned potential PET-MAD searched for the face's reconstruction and the film's placing, and DFT relaxed the lowest that it found, with the ceramic's lower half held and the film's outer layers rigid. There is no dipole correction. Each material's crystal and surface energy, and an insulator's band edges, were calculated once beforehand, and aren't among this design's timed runs.", "check_against_measurements": {"summary": "The work of adhesion was compared with published wetting, mostly read at second hand (Samsonov 1980, Xiao 1996, Nicholas 1998, Frage 2002, and others). Nearly all is of liquid drops, whose works were divided by 0.78, the median ratio of the liquids' measured tensions to the calculated surface energies. Only six pairs on these crystals were scored, too few for a verdict. Changes between Ag, Cu, Co and Ni on TiN were 0.89 J/m² off, against 1.68 for predicting none. The one change of substrate was 2.7 J/m² off, against a single doubtful angle for Co on ZrN, so the least change is supported only for a change of metal. On TiN and TiC, Ag, Cu, Co and Sn came out 0.5 to 1.2 J/m² too high. Pairs that reacted in the laboratory or were disputed were left out, though some are allowed here, such as Co on TiC. The angle was not scored, and the height is unchecked. Those six are all on the rock salt structure. Two that were found later, Cu on Mo₂C and Ag on Ti₂SnC, were missed by 0.1 and 0.2 J/m². The second was calculated to wet fully, so its value is just twice silver's surface energy. The other structures are unchecked, as are films of Sb, Bi and compounds.", "properties": {"work of adhesion": {"bar": "missed, with an error in a change of 1.30 J/m² where at most 0.45 was allowed, on 4 independent changes where 8 were needed", "least_change_taken_as_resolved": "1.5 J/m²"}}}, "warnings": ["The pair was screened for reactions by a potential with no spin, which can miss this metal's."], "caution": "Some of these results are doubtful; see the notes after them.", "work_of_adhesion_J_per_m2": 3.51, "work_to_part_J_per_m2": 3.51, "work_to_part_before_sides_relax_J_per_m2": 3.94, "work_to_part_by_PET_MAD_J_per_m2": 3.14, "given_back_as_sides_relax_J_per_m2": {"film": 0.24, "ceramic": 0.19}, "contact_angle_degrees": 65, "metal_surface_energy_J_per_m2": 2.47, "ceramic_surface_energy_mean_of_both_faces_J_per_m2": 2.66, "first_layer_above_highest_ceramic_atom_angstrom": 1.7, "first_layer_to_nearest_ceramic_atom": {"Ni–N": {"least_angstrom": 1.88, "mean_angstrom": 2.46, "film_atoms": 24, "film_atoms_near_the_least": 12, "near_means_within_angstrom": 0.35}, "Ni–Mo": {"least_angstrom": 2.4, "mean_angstrom": 2.6, "film_atoms": 24, "film_atoms_near_the_least": 22, "near_means_within_angstrom": 0.35}}, "in_the_top_angstrom_of_a_cell_of_the_bare_face": "4 N and 4 Mo", "area_angstrom2": 128.8, "film_principal_strains": [0.0201, 0.0111], "angle_as_laid_between_film_shortest_in_plane_bond_and_face_shortest_repeat_degrees": 30.2, "k_mesh": [2, 2, 1], "crystals": ["MoN is indexed in P63mc, with a = 5.723 Å, c = 5.630 Å, as DFT relaxed it. It started from the Crystallography Open Database's entry 1532798, which PET-MAD relaxed first."], "structure_relaxed_by_PET_MAD": {"cell_angstrom": [[-10.068, 5.347, 0.0], [-3.948, -10.695, 0.0], [0.0, 0.0, 28.688]], "elements": ["N", "N", "N", "N", "N", "N", "Mo", "Mo", "Mo", "Mo", "Mo", "Mo", "Mo", "Mo", "Mo", "Mo", "Mo", "Mo", "N", "N", "N", "N", "N", "N", "N", "N", "N", "N", "N", "N", "Mo", "Mo", "Mo", "Mo", "Mo", "Mo", "Mo", "Mo", "Mo", "Mo", "Mo", "Mo", "N", "N", "N", "N", "N", "N", "N", "N", "N", "N", "N", "N", "Mo", "Mo", "Mo", "Mo", "Mo", "Mo", "Mo", "Mo", "Mo", "Mo", "Mo", "Mo", "N", "N", "N", "N", "N", "N", "N", "N", "N", "N", "N", "N", "Mo", "Mo", "Mo", "Mo", "Mo", "Mo", "Mo", "Mo", "Mo", "Mo", "Mo", "Mo", "N", "N", "N", "N", "N", "N", "N", "N", "N", "N", "N", "N", "Mo", "Mo", "Mo", "Mo", "Mo", "Mo", "Mo", "Mo", "Mo", "Mo", "Mo", "Mo", "N", "N", "N", "N", "N", "N", "N", "N", "N", "N", "N", "N", "Mo", "Mo", "Mo", "Mo", "Mo", "Mo", "Mo", "Mo", "Mo", "Mo", "Mo", "Mo", "N", "N", "N", "N", "N", "N", "Ni", "Ni", "Ni", "Ni", "Ni", "Ni", "Ni", "Ni", "Ni", "Ni", "Ni", "Ni", "Ni", "Ni", "Ni", "Ni", "Ni", "Ni", "Ni", "Ni", "Ni", "Ni", "Ni", "Ni", "Ni", "Ni", "Ni", "Ni", "Ni", "Ni", "Ni", "Ni", "Ni", "Ni", "Ni", "Ni", "Ni", "Ni", "Ni", "Ni", "Ni", "Ni", "Ni", "Ni", "Ni", "Ni", "Ni", "Ni", "Ni", "Ni", "Ni", "Ni", "Ni", "Ni", "Ni", "Ni", "Ni", "Ni", "Ni", "Ni", "Ni", "Ni", "Ni", "Ni", "Ni", "Ni", "Ni", "Ni", "Ni", "Ni", "Ni", "Ni", "Ni", "Ni", "Ni", "Ni", "Ni", "Ni", "Ni", "Ni", "Ni", "Ni", "Ni", "Ni", "Ni", "Ni", "Ni", "Ni", "Ni", "Ni", "Ni", "Ni", "Ni", "Ni", "Ni", "Ni"], "positions_angstrom": [[-11.019, -1.142, 5.5], [-8.979, -6.489, 5.5], [-2.991, -1.142, 5.5], [-10.013, -3.822, 5.52], [-4.025, 1.526, 5.52], [-1.985, -3.822, 5.52], [-7.929, -3.026, 5.948], [-5.889, -8.374, 5.948], [-9.969, 2.321, 5.948], [-2.791, -5.67, 5.96], [-10.819, -5.67, 5.96], [-4.831, -0.323, 5.96], [-11.844, -2.978, 5.959], [-5.856, 2.369, 5.959], [-3.816, -2.978, 5.959], [-8.965, -0.358, 5.964], [-6.925, -5.705, 5.964], [-0.937, -0.358, 5.964], [-12.954, -4.945, 6.04], [-6.966, 0.403, 6.04], [-4.926, -4.945, 6.04], [-3.917, -7.618, 6.036], [-7.997, 3.076, 6.036], [-5.957, -2.271, 6.036], [-7.985, -4.558, 7.403], [-1.997, 0.79, 7.403], [-10.025, 0.79, 7.403], [-8.989, -1.918, 7.4], [-6.948, -7.266, 7.4], [-0.96, -1.918, 7.4], [-11.061, -1.164, 7.582], [-9.021, -6.511, 7.582], [-3.032, -1.164, 7.582], [-4.981, -6.474, 7.509], [-9.062, 4.22, 7.509], [-7.022, -1.127, 7.509], [-3.949, -9.185, 7.502], [-8.029, 1.51, 7.502], [-5.989, -3.837, 7.502], [-10.037, -3.823, 7.6], [-4.049, 1.525, 7.6], [-2.009, -3.823, 7.6], [-11.995, -3.05, 8.037], [-6.006, 2.297, 8.037], [-3.966, -3.05, 8.037], [-2.943, -5.715, 8.037], [-10.971, -5.715, 8.037], [-4.983, -0.368, 8.037], [-4.725, -7.934, 9.15], [-8.805, 2.761, 9.15], [-6.765, -2.587, 9.15], [-13.87, -5.287, 9.165], [-7.881, 0.061, 9.165], [-5.841, -5.287, 9.165], [-11.808, -4.519, 9.644], [-5.819, 0.828, 9.644], [-3.779, -4.519, 9.644], [-8.772, -1.941, 9.602], [-6.732, -7.289, 9.602], [-0.744, -1.941, 9.602], [-7.836, -4.395, 9.602], [-1.848, 0.952, 9.602], [-9.876, 0.952, 9.602], [-2.718, -7.163, 9.653], [-6.798, 3.532, 9.653], [-4.758, -1.815, 9.653], [-10.764, -1.044, 9.768], [-8.724, -6.391, 9.768], [-2.736, -1.044, 9.768], [-9.87, -3.766, 9.885], [-3.882, 1.582, 9.885], [-1.842, -3.766, 9.885], [-3.878, -6.08, 11.137], [-11.901, -6.076, 11.164], [-5.91, -0.732, 11.165], [-12.892, -3.387, 11.157], [-6.91, 1.96, 11.128], [-4.864, -3.383, 11.156], [-4.87, -8.03, 11.314], [-8.954, 2.677, 11.314], [-6.908, -2.674, 11.318], [-10.923, -2.572, 11.303], [-8.882, -7.915, 11.297], [-2.896, -2.564, 11.304], [-11.906, -0.018, 11.298], [-9.869, -5.363, 11.304], [-3.876, -0.021, 11.305], [-13.957, -5.28, 11.297], [-7.971, 0.061, 11.291], [-5.936, -5.276, 11.292], [-7.91, -4.532, 11.784], [-1.91, 0.788, 11.786], [-9.937, 0.803, 11.77], [-8.881, -1.872, 11.768], [-6.838, -7.202, 11.754], [-0.862, -1.846, 11.77], [-10.68, -4.073, 12.896], [-4.701, 1.263, 12.874], [-2.667, -4.071, 12.871], [-11.762, -1.436, 12.935], [-9.723, -6.772, 12.931], [-3.714, -1.421, 12.952], [-9.704, -0.686, 13.417], [-7.677, -5.994, 13.417], [-1.711, -0.675, 13.46], [-12.672, -3.366, 13.372], [-6.701, 1.976, 13.305], [-4.649, -3.35, 13.367], [-3.681, -5.937, 13.304], [-11.692, -5.934, 13.369], [-5.699, -0.597, 13.368], [-8.721, -3.31, 13.452], [-6.643, -8.665, 13.421], [-10.738, 2.067, 13.416], [-4.649, -7.919, 13.548], [-8.74, 2.803, 13.548], [-6.69, -2.555, 13.565], [-13.733, -5.24, 13.582], [-7.746, 0.093, 13.564], [-5.715, -5.226, 13.561], [-9.794, -2.143, 14.943], [-7.736, -7.546, 14.791], [-1.724, -2.254, 14.943], [-8.721, -4.921, 14.92], [-2.777, 0.532, 14.924], [-10.784, 0.477, 14.765], [-10.844, -4.147, 15.076], [-4.859, 1.273, 15.061], [-2.765, -4.208, 15.055], [-6.784, -4.098, 15.069], [-4.737, -9.468, 15.068], [-8.816, 1.238, 15.041], [-7.788, -1.464, 15.073], [-5.743, -6.794, 15.045], [-9.832, 3.906, 15.074], [-11.884, -1.385, 15.07], [-9.792, -6.87, 15.063], [-3.864, -1.457, 15.084], [-3.728, -6.021, 15.373], [-11.728, -5.988, 15.506], [-5.738, -0.673, 15.506], [-12.732, -3.352, 15.504], [-6.779, 2.013, 15.371], [-4.706, -3.312, 15.502], [-10.879, -6.38, 17.254], [-13.172, -7.41, 17.319], [-13.614, -9.793, 17.288], [-13.905, -12.306, 16.963], [-10.35, -3.957, 17.44], [-15.022, -5.733, 17.25], [-15.496, -8.102, 16.96], [-15.876, -10.636, 17.299], [-12.361, -2.507, 17.25], [-12.776, -4.89, 16.88], [-16.96, -4.288, 16.972], [-17.35, -6.632, 17.439], [-17.884, -9.056, 17.245], [-18.193, -11.541, 17.18], [-14.754, -3.248, 17.31], [-18.938, -2.622, 17.295], [-19.371, -5.187, 17.248], [-19.791, -7.576, 16.884], [-20.186, -10.09, 17.308], [-16.677, -1.779, 17.286], [-11.187, -8.872, 17.173], [-11.697, -11.268, 17.311], [-22.038, -8.41, 17.249], [-18.565, -0.091, 16.963], [-9.882, -5.378, 19.231], [-12.261, -6.217, 19.216], [-12.616, -8.714, 19.233], [-13.08, -11.151, 19.217], [-13.403, -13.542, 19.252], [-14.132, -4.663, 19.193], [-14.599, -7.139, 19.207], [-14.99, -9.55, 19.226], [-15.355, -12.061, 19.168], [-11.85, -3.807, 19.24], [-16.14, -3.13, 19.218], [-16.462, -5.521, 19.253], [-16.89, -8.054, 19.229], [-17.325, -10.463, 19.216], [-13.751, -2.199, 19.237], [-18.053, -1.529, 19.222], [-18.415, -4.041, 19.168], [-18.856, -6.483, 19.238], [-19.269, -8.894, 19.21], [-15.679, -0.693, 19.23], [-10.316, -7.79, 19.215], [-20.758, -4.874, 19.236], [-21.14, -7.338, 19.191], [-21.606, -9.812, 19.206], [-8.98, -4.242, 21.187], [-11.316, -5.133, 21.187], [-11.719, -7.584, 21.187], [-12.122, -10.035, 21.187], [-12.525, -12.486, 21.187], [-13.25, -3.573, 21.187], [-13.652, -6.024, 21.187], [-14.055, -8.475, 21.187], [-14.458, -10.926, 21.187], [-14.861, -13.377, 21.187], [-15.183, -2.013, 21.187], [-15.586, -4.464, 21.187], [-15.988, -6.915, 21.187], [-16.392, -9.366, 21.187], [-16.794, -11.817, 21.187], [-17.116, -0.454, 21.187], [-17.519, -2.905, 21.187], [-17.922, -5.356, 21.187], [-18.325, -7.806, 21.187], [-18.728, -10.257, 21.187], [-19.452, -1.345, 21.187], [-19.855, -3.796, 21.187], [-20.258, -6.247, 21.187], [-20.661, -8.698, 21.187], [-10.806, -6.47, 23.188], [-13.142, -7.361, 23.188], [-13.545, -9.812, 23.188], [-13.948, -12.263, 23.188], [-10.403, -4.019, 23.188], [-15.076, -5.801, 23.188], [-15.478, -8.252, 23.188], [-15.882, -10.703, 23.188], [-12.336, -2.459, 23.188], [-12.74, -4.91, 23.188], [-17.009, -4.242, 23.188], [-17.412, -6.692, 23.188], [-17.815, -9.143, 23.188], [-18.218, -11.594, 23.188], [-14.673, -3.35, 23.188], [-18.942, -2.682, 23.188], [-19.345, -5.133, 23.188], [-19.748, -7.584, 23.188], [-20.151, -10.035, 23.188], [-16.606, -1.791, 23.188], [-11.209, -8.92, 23.188], [-11.612, -11.372, 23.188], [-22.084, -8.475, 23.188], [-18.539, -0.231, 23.188]]}, "structure_relaxed_by_DFT": {"cell_angstrom": [[-10.068, 5.347, 0.0], [-3.948, -10.695, 0.0], [0.0, 0.0, 28.688]], "elements": ["N", "N", "N", "N", "N", "N", "Mo", "Mo", "Mo", "Mo", "Mo", "Mo", "Mo", "Mo", "Mo", "Mo", "Mo", "Mo", "N", "N", "N", "N", "N", "N", "N", "N", "N", "N", "N", "N", "Mo", "Mo", "Mo", "Mo", "Mo", "Mo", "Mo", "Mo", "Mo", "Mo", "Mo", "Mo", "N", "N", "N", "N", "N", "N", "N", "N", "N", "N", "N", "N", "Mo", "Mo", "Mo", "Mo", "Mo", "Mo", "Mo", "Mo", "Mo", "Mo", "Mo", "Mo", "N", "N", "N", "N", "N", "N", "N", "N", "N", "N", "N", "N", "Mo", "Mo", "Mo", "Mo", "Mo", "Mo", "Mo", "Mo", "Mo", "Mo", "Mo", "Mo", "N", "N", "N", "N", "N", "N", "N", "N", "N", "N", "N", "N", "Mo", "Mo", "Mo", "Mo", "Mo", "Mo", "Mo", "Mo", "Mo", "Mo", "Mo", "Mo", "N", "N", "N", "N", "N", "N", "N", "N", "N", "N", "N", "N", "Mo", "Mo", "Mo", "Mo", "Mo", "Mo", "Mo", "Mo", "Mo", "Mo", "Mo", "Mo", "N", "N", "N", "N", "N", "N", "Ni", "Ni", "Ni", "Ni", "Ni", "Ni", "Ni", "Ni", "Ni", "Ni", "Ni", "Ni", "Ni", "Ni", "Ni", "Ni", "Ni", "Ni", "Ni", "Ni", "Ni", "Ni", "Ni", "Ni", "Ni", "Ni", "Ni", "Ni", "Ni", "Ni", "Ni", "Ni", "Ni", "Ni", "Ni", "Ni", "Ni", "Ni", "Ni", "Ni", "Ni", "Ni", "Ni", "Ni", "Ni", "Ni", "Ni", "Ni", "Ni", "Ni", "Ni", "Ni", "Ni", "Ni", "Ni", "Ni", "Ni", "Ni", "Ni", "Ni", "Ni", "Ni", "Ni", "Ni", "Ni", "Ni", "Ni", "Ni", "Ni", "Ni", "Ni", "Ni", "Ni", "Ni", "Ni", "Ni", "Ni", "Ni", "Ni", "Ni", "Ni", "Ni", "Ni", "Ni", "Ni", "Ni", "Ni", "Ni", "Ni", "Ni", "Ni", "Ni", "Ni", "Ni", "Ni", "Ni"], "positions_angstrom": [[-11.019, -1.142, 5.5], [-8.979, -6.489, 5.5], [-2.991, -1.142, 5.5], [-10.013, -3.822, 5.52], [-4.025, 1.526, 5.52], [-1.985, -3.822, 5.52], [-7.929, -3.026, 5.948], [-5.889, -8.374, 5.948], [-9.969, 2.321, 5.948], [-2.791, -5.67, 5.96], [-10.819, -5.67, 5.96], [-4.831, -0.323, 5.96], [-11.844, -2.978, 5.959], [-5.856, 2.369, 5.959], [-3.816, -2.978, 5.959], [-8.965, -0.358, 5.964], [-6.925, -5.705, 5.964], [-0.937, -0.358, 5.964], [-12.954, -4.945, 6.04], [-6.966, 0.403, 6.04], [-4.926, -4.945, 6.04], [-3.917, -7.618, 6.036], [-7.997, 3.076, 6.036], [-5.957, -2.271, 6.036], [-7.985, -4.558, 7.403], [-1.997, 0.79, 7.403], [-10.025, 0.79, 7.403], [-8.989, -1.918, 7.4], [-6.948, -7.266, 7.4], [-0.96, -1.918, 7.4], [-11.061, -1.164, 7.582], [-9.021, -6.511, 7.582], [-3.032, -1.164, 7.582], [-4.981, -6.474, 7.509], [-9.062, 4.22, 7.509], [-7.022, -1.127, 7.509], [-3.949, -9.185, 7.502], [-8.029, 1.51, 7.502], [-5.989, -3.837, 7.502], [-10.037, -3.823, 7.6], [-4.049, 1.525, 7.6], [-2.009, -3.823, 7.6], [-11.995, -3.05, 8.037], [-6.006, 2.297, 8.037], [-3.966, -3.05, 8.037], [-2.943, -5.715, 8.037], [-10.971, -5.715, 8.037], [-4.983, -0.368, 8.037], [-4.725, -7.934, 9.15], [-8.805, 2.761, 9.15], [-6.765, -2.587, 9.15], [-13.87, -5.287, 9.165], [-7.881, 0.061, 9.165], [-5.841, -5.287, 9.165], [-11.808, -4.519, 9.644], [-5.819, 0.828, 9.644], [-3.779, -4.519, 9.644], [-8.772, -1.941, 9.602], [-6.732, -7.289, 9.602], [-0.744, -1.941, 9.602], [-7.836, -4.395, 9.602], [-1.848, 0.952, 9.602], [-9.876, 0.952, 9.602], [-2.718, -7.163, 9.653], [-6.798, 3.532, 9.653], [-4.758, -1.815, 9.653], [-10.764, -1.044, 9.768], [-8.724, -6.391, 9.768], [-2.736, -1.044, 9.768], [-9.87, -3.766, 9.885], [-3.882, 1.582, 9.885], [-1.842, -3.766, 9.885], [-3.876, -6.088, 11.12], [-11.904, -6.085, 11.147], [-5.912, -0.739, 11.144], [-12.876, -3.376, 11.15], [-6.892, 1.974, 11.124], [-4.846, -3.375, 11.152], [-4.834, -8.052, 11.314], [-8.915, 2.646, 11.314], [-6.868, -2.701, 11.323], [-10.922, -2.564, 11.32], [-8.883, -7.915, 11.307], [-2.893, -2.562, 11.318], [-11.913, -0.019, 11.302], [-9.872, -5.368, 11.315], [-3.882, -0.022, 11.311], [-13.941, -5.251, 11.304], [-7.959, 0.097, 11.296], [-5.918, -5.253, 11.298], [-7.902, -4.536, 11.766], [-1.906, 0.793, 11.774], [-9.933, 0.806, 11.767], [-8.848, -1.863, 11.752], [-6.803, -7.202, 11.754], [-0.827, -1.848, 11.76], [-10.698, -4.082, 12.863], [-4.712, 1.248, 12.861], [-2.682, -4.073, 12.861], [-11.769, -1.444, 12.923], [-9.734, -6.772, 12.923], [-3.723, -1.425, 12.922], [-9.682, -0.689, 13.39], [-7.666, -5.966, 13.393], [-1.696, -0.667, 13.435], [-12.682, -3.379, 13.355], [-6.708, 1.951, 13.298], [-4.66, -3.354, 13.354], [-3.695, -5.932, 13.296], [-11.7, -5.932, 13.363], [-5.709, -0.607, 13.346], [-8.702, -3.316, 13.436], [-6.613, -8.68, 13.412], [-10.716, 2.071, 13.412], [-4.639, -7.918, 13.527], [-8.725, 2.792, 13.529], [-6.685, -2.564, 13.568], [-13.73, -5.237, 13.564], [-7.744, 0.102, 13.52], [-5.708, -5.226, 13.52], [-9.789, -2.162, 14.905], [-7.715, -7.536, 14.731], [-1.732, -2.243, 14.903], [-8.737, -4.914, 14.884], [-2.779, 0.507, 14.898], [-10.766, 0.471, 14.718], [-10.86, -4.137, 15.018], [-4.846, 1.315, 15.024], [-2.73, -4.222, 15.019], [-6.787, -4.117, 15.06], [-4.747, -9.458, 15.059], [-8.789, 1.244, 15.038], [-7.791, -1.458, 15.05], [-5.714, -6.79, 15.025], [-9.829, 3.884, 15.055], [-11.854, -1.361, 15.026], [-9.743, -6.896, 15.025], [-3.866, -1.467, 15.015], [-3.712, -6.015, 15.376], [-11.696, -5.965, 15.499], [-5.705, -0.668, 15.488], [-12.706, -3.354, 15.489], [-6.775, 2.01, 15.378], [-4.679, -3.299, 15.501], [-10.845, -6.406, 17.259], [-13.169, -7.432, 17.303], [-13.597, -9.804, 17.288], [-13.927, -12.296, 16.995], [-10.33, -3.97, 17.41], [-15.03, -5.753, 17.233], [-15.492, -8.158, 17.009], [-15.868, -10.656, 17.282], [-12.354, -2.513, 17.242], [-12.754, -4.928, 16.948], [-16.983, -4.281, 17.002], [-17.334, -6.642, 17.411], [-17.848, -9.08, 17.253], [-18.188, -11.556, 17.19], [-14.751, -3.266, 17.306], [-18.928, -2.646, 17.283], [-19.358, -5.184, 17.238], [-19.761, -7.607, 16.96], [-20.178, -10.111, 17.297], [-16.655, -1.791, 17.275], [-11.18, -8.885, 17.191], [-11.694, -11.283, 17.297], [-22.043, -8.428, 17.232], [-18.557, -0.15, 17.018], [-9.878, -5.362, 19.239], [-12.259, -6.223, 19.209], [-12.615, -8.713, 19.241], [-13.062, -11.146, 19.224], [-13.404, -13.551, 19.248], [-14.134, -4.656, 19.195], [-14.574, -7.128, 19.215], [-14.987, -9.549, 19.226], [-15.35, -12.053, 19.176], [-11.83, -3.806, 19.233], [-16.123, -3.124, 19.226], [-16.463, -5.53, 19.25], [-16.885, -8.036, 19.238], [-17.305, -10.461, 19.222], [-13.741, -2.207, 19.24], [-18.045, -1.528, 19.222], [-18.41, -4.033, 19.179], [-18.838, -6.48, 19.232], [-19.267, -8.896, 19.206], [-15.676, -0.693, 19.237], [-10.296, -7.788, 19.223], [-20.748, -4.882, 19.239], [-21.142, -7.33, 19.191], [-21.583, -9.802, 19.212], [-8.973, -4.237, 21.2], [-11.309, -5.128, 21.2], [-11.712, -7.579, 21.2], [-12.115, -10.03, 21.2], [-12.518, -12.481, 21.2], [-13.242, -3.568, 21.2], [-13.645, -6.019, 21.2], [-14.048, -8.47, 21.2], [-14.451, -10.921, 21.2], [-14.854, -13.372, 21.2], [-15.175, -2.009, 21.2], [-15.578, -4.46, 21.2], [-15.981, -6.91, 21.2], [-16.384, -9.361, 21.2], [-16.787, -11.812, 21.2], [-17.108, -0.449, 21.2], [-17.511, -2.9, 21.2], [-17.914, -5.351, 21.2], [-18.317, -7.802, 21.2], [-18.72, -10.253, 21.2], [-19.444, -1.34, 21.2], [-19.848, -3.791, 21.2], [-20.25, -6.242, 21.2], [-20.653, -8.693, 21.2], [-10.799, -6.465, 23.201], [-13.135, -7.356, 23.201], [-13.538, -9.807, 23.201], [-13.941, -12.258, 23.201], [-10.396, -4.014, 23.201], [-15.068, -5.796, 23.201], [-15.471, -8.247, 23.201], [-15.874, -10.698, 23.201], [-12.329, -2.454, 23.201], [-12.732, -4.905, 23.201], [-17.001, -4.237, 23.201], [-17.404, -6.688, 23.201], [-17.807, -9.138, 23.201], [-18.21, -11.59, 23.201], [-14.665, -3.346, 23.201], [-18.934, -2.677, 23.201], [-19.338, -5.128, 23.201], [-19.74, -7.579, 23.201], [-20.143, -10.03, 23.201], [-16.598, -1.786, 23.201], [-11.202, -8.916, 23.201], [-11.605, -11.367, 23.201], [-22.076, -8.47, 23.201], [-18.532, -0.226, 23.201]]}, "notes_on_the_results": {"warnings": ["Some of the ceramic's atoms have moments in the joined cell, so its bare slab was relaxed with spin too, from those moments. That lowered it by 0.06 J/m², with moments that ended at up to 0.22 μB. The work to part allows for this, though only roughly, since the two cells' moments needn't be arranged alike. The ceramic's surface energy doesn't."]}, "run_times": ["search of a film's placings with PET-MAD (240 atoms): 212 s on 16 vCPUs (AMD EPYC).", "r²SCAN+rVV10 relaxation of a slab, 2 runs (144 to 240 atoms): 1,240 to 2,018 s each on 60 vCPUs (AMD EPYC, Intel Xeon).", "r²SCAN+rVV10 relaxation of a slab, 4 runs (96 to 144 atoms): 84 to 569 s each on 16 vCPUs (AMD EPYC)."]}